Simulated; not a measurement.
{"formula": "La2Pd4ZnSi3", "space_group": "P-4m2", "property": "optical response and colour of a metal", "method": {"name": "r²SCAN", "program": "dft", "known_error": "In our tests on 21 metals, its reflectance near 633 nm missed the measured one by 4 percentage points in the median, but by 19 to 28 in copper, TiN and AuAl₂, and in an earlier test by 38 in VN."}, "notes": ["The spectrum is that of independent particles, without local fields or spin–orbit coupling. The free electrons' damping isn't calculated, but taken as 0.1 eV. The transitions between bands are smeared by 0.1 eV, and their lifetimes, which would smooth peaks and dips, are left out.", "A reflectance is a flat surface's at normal incidence, and the colour is that of its mirror reflection in daylight. They and ε are means over polarisations. The film is free-standing and has that mean ε, and the sunlight is AM1.5G. The sphere is far smaller than the wavelength, and a value for a range is a mean over photon energy.", "r²SCAN misplaces the f levels of La, so the transitions from or to them are unreliable.", "The lowest plasmon is taken as the first energy at which ε₁ rises through zero with an ε₂ under 2, or under 5 if that zero is sharp. The strongest peak of energy loss can lie far higher. Over 8 eV ε₁ often grazes zero, so the plasmon can be many eV wide, and another zero could have counted. Its energy hasn't been tested against measurement."], "values": {"unscreened_plasma_energy_of_free_electrons_eV": 4.06, "least_unscreened_plasma_energy_over_polarisations_eV": 3.1, "polarisation_of_plasmon_and_onset": "across c", "lowest_plasmon_eV": 13.85, "interband_onset_eV": null, "reflectance_percent": {"450 nm": 42, "550 nm": 50, "633 nm": 52, "650 nm": 52}, "permittivity_at_633_nm": {"ε1": -1.9, "ε2": 13}, "interband_ε2": {"0.5 eV": 92, "0.75 eV": 48, "1 eV": 25, "1.25 eV": 17, "1.5 eV": 16, "2 eV": 13, "3 eV": 8.2, "5 eV": 6.9}, "plasmonic_quality_−ε1/ε2_at_633_nm": 0.15, "colour_CIELAB": {"L*": 76, "a*": 0, "b*": 7, "C*": 7}, "sunlight_absorbed_by_an_opaque_piece_percent": 40, "daylight_through_a_10_nm_film_percent": 35, "width_of_hyperbolic_range_eV": 0.0, "absorption_of_a_small_sphere_in_water_um2_per_um3": {"400 to 700 nm": 24, "700 to 1350 nm": 7.2}, "mean_interband_ε2_from_800_to_2500_nm": 34}, "structure": {"cell": {"a": 4.311, "c": 9.982}, "sites": [["La", "2g", 0, 0.5, 0.2523], ["Pd", "1a", 0, 0, 0], ["Pd", "1b", 0.5, 0.5, 0], ["Pd", "2g", 0, 0.5, 0.6286], ["Zn", "1c", 0.5, 0.5, 0.5], ["Si", "1d", 0, 0, 0.5], ["Si", "2g", 0, 0.5, 0.8738]], "relaxed_in": "r²SCAN", "starting_structure": "a calculated one from the Alexandria database"}, "ground_state": {"method": "r²SCAN", "program": "dft", "energy_above_hull_meV_per_atom": 7, "magnetic_order": "none"}, "notes_on_the_results": {"notes": ["The free electrons' plasma energy is 4.06 eV (4.5 across c and 3.1 along c). The plasmon is given for light polarised across c, where the crystal conducts best. That polarisation's ε₁ first rises through zero at 1.88 eV, but with an ε₂ of 14 that is too damped to count as a plasmon. The lowest zero that is sharp, or has little loss, is the plasmon at 13.85 eV.", "For light polarised across c, the ε₂ of the transitions between bands is already over 1 at 0.3 eV, the lowest energy that is looked at, so no onset is given. A clear window, in which it stays under 1 just above the plasmon, is looked for only where the plasmon lies under 5 eV.", "At 633 nm, depending on the polarisation, it reflects 49% across c and 56% along c, a contrast of 7 points.", "The absorption of a small sphere of it in water has no strong, clear peak between 0.5 and 5 eV, but rises to 61 μm² per μm³ by 5 eV. The sphere's plasmon needs ε₁ near −3.5 and a small ε₂.", "From 5.30 eV to 6.44 eV, ε₁ is negative for one polarisation and positive for another, and that is the widest of several such stretches. But to count as hyperbolic it has to be larger in size than ε₂ in both, and no such range is 0.05 eV wide. Within that stretch it comes nearest at 5.80 eV, where ε is 0.89 + 5.7i across c and −0.69 + 6.6i along c."]}, "run_times": {"this_property": ["r²SCAN single point with independent-particle optics (10 atoms, 294 k-points, 147-point k-mesh for the optics, 161 bands, k·p interpolation between the k-points): 82 s on 4 vCPUs (AMD EPYC)."]}}